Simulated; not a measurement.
{"fragment": "SiH3", "formula": "SiH3", "covered_by": "PF3*, 5 in the cell, or 3.7 a nm²", "face": "Mo₃Si(110)", "about": "Part of a network of reactions for the thermal atomic layer deposition of Mo3Si on itself. The slab was cut from the crystal at rev-vdW-DF2's lattice (a = 4.891 Å), and is 6.7 Å thick, with its lowest 44% of atoms held and Si outermost. In rev-vdW-DF2 it had the lowest surface energy of 15 endings of 5 low-index faces that aren't polar, each in its smallest cell, at chemical potentials midway between those of the film's equilibria with its two neighbouring solids. In rev-vdW-DF2's tests of this slab with Cl, CO and an adatom, a finer k-mesh than the energies' moved an energy of adsorption by up to 0.008 eV (0.5%), a wider cell (where the site was the same) by 0.005 eV (0.3%), and more held layers by 0.05 eV (3.1%), where the percentages are of those energies' mean size.", "method": "Plane-wave PAW DFT in our DFT code. rev-vdW-DF2 made the structures and vibrations, from starts that learned potentials proposed, and r²SCAN+rVV10, optB88-vdW and RPBE are single points on those structures. optB88-vdW is close kin to rev-vdW-DF2, so their agreement shows little. RPBE has no dispersion, so it binds large fragments too weakly, to the slab and to each other. A star marks what is adsorbed. Energies are electronic, with no zero-point energy unless they say so. PET-MAD ran with D3 dispersion. The slab is Mo48Si24, with its lowest 32 atoms held, in a cell of 1.35 nm² by 22.5 Å, with a dipole correction. Its k-mesh is 2×2 shifted for structures and 3×3 shifted for energies, which are extrapolated from a Gaussian smearing of 0.2 eV. Each energy had a search for lower electronic states. rev-vdW-DF2's also tested for a magnet, and the other methods have spin only where it found one. In a bond or a structure the slab's atoms are marked (s) and the layer's (l), and z is from the slab's highest atom under the layer alone. Atoms count as bonded within 1.22 times the sum of their covalent radii plus 0.1 Å, and hollows of different stacking aren't told apart. Wavenumbers are with the slab held still, so by the reduced mass the stretch of a bond to one of its atoms is too low, by up to about half where that atom is much the lighter. The layer is held still too, so the stretch of a heavy atom's bond to one of its light atoms can be several times too low. The layer's copies are spectators, and whatever the equation names is added to them. Every structure has that same count, which stay whole on the slab but are arranged anew, and its energy is taken against the layer alone, as its own search arranged it, which needn't be the lowest way. What is added can squeeze the spectators into the rest of a small cell, which can cost more than on a wide face at this coverage. Only a metal atom that is added, bare or in a complex, may bond to spectators, and not if one of its ligands is their like. Any other bond to one counts as another species, and so as another step. Whether such a layer would form, or last at a process's temperature, isn't tested here.", "the_layer_alone_in_rev-vdW-DF2": {"copies_by_their_bonds": {"P to 1 Mo": 5}}, "known_errors": ["Against 9 binding energies of H, O and small molecules on Ru, Rh and Ir, derived from measurements, the mean absolute error was 0.33 eV (29% of the mean size) in rev-vdW-DF2, 0.49 (43%) in r²SCAN+rVV10, 0.33 (29%) in optB88-vdW and 0.29 (25%) in RPBE. In rev-vdW-DF2, all of them were too strong. RPBE's error is mostly that of NH₃ and two alkanes, which it binds too weakly or not at all. In rev-vdW-DF2, 7 differences between them of over 0.2 eV (0.61 on average) were 25% off, and 100% had the right sign. So rev-vdW-DF2 missed our pass mark (0.2 eV and 25%, with differences under 50% off and 85% right in sign). Trends between faces are barely tested. No measured case had a halogen, a precursor or a large ligand, or was on Mo or a compound.", "That check is of clean faces. Among spectators only two values were checked, water's binding among O on Ru and CO's barrier to burning among O on Rh (with 0.44 of a layer, against the measured 0.5), and the mean absolute error was 0.18 eV (20% of the mean size) in rev-vdW-DF2, 0.33 (37%) in r²SCAN+rVV10, 0.18 (21%) in optB88-vdW and 0.27 (30%) in RPBE. These are too few for a pass.", "A lower arrangement may exist. A fragment that is no step's reactant has seldom had such a start.", "Of 161 random states and tops on covered faces, a search twice as long from another seed found one lower by over 0.1 eV for 29 (18%), by 1.12 eV at most, and only a higher one for 25. It found one for 1 of the 2 that had none.", "In 14 random cases with no spin in the narrower cells, VASP's r²SCAN+rVV10 gave the saddles' heights over their two ends within 0.008 eV of this program's on average (1.0% of their mean size), and 0.04 eV at worst."], "search": "The learned potential PET-MAD relaxed 64 starts, and then 32 changes to the lowest. Some were set aside, as a spectator rose out of contact with the slab (8 starts); a spectator broke up (2 starts). Another learned potential relaxed the lowest again. DFT relaxed 5 of the proposed structures.", "reaction": "SiH4(g) → SiH3* + 0.5 H2(g)", "its_energy_eV": {"covered": {"rev-vdW-DF2": -0.69, "r²SCAN+rVV10": -0.76, "optB88-vdW": -0.55, "RPBE": -0.03, "range": "0.73 eV, 144% of their mean size (0.21 eV without RPBE)", "signs": "too near zero to tell"}, "clean": {"rev-vdW-DF2": -1.18, "r²SCAN+rVV10": -1.31, "optB88-vdW": -0.98, "RPBE": -0.67}}, "rise_from_the_clean_face_eV": {"rev-vdW-DF2": 0.48, "r²SCAN+rVV10": 0.56, "optB88-vdW": 0.44, "RPBE": 0.65, "range": "0.21 eV, 39% of their mean size (0.12 eV without RPBE)", "signs": "agree"}, "in_rev-vdW-DF2": {"bonded": "Si to 3 Mo and 1 Si; H to 1 Mo", "bonded_on_the_clean_face": "Si to 2 Mo and 2 Si; H to 1 Mo (×2)", "bonds_to_the_slab_Å": {"Si1–Mo(s)": [2.53, 3.01, 3.02], "Si1–Si(s)": [2.56], "H2–Mo(s)": [1.78]}, "own_bonds_Å": {"Si1–H2": 1.84, "Si1–H3": 1.5, "Si1–H4": 1.5}, "bader_charge_e": -0.09, "bader_charges_e": {"Si1": 1.56, "H2": -0.39, "H3": -0.63, "H4": -0.63}, "work_function_eV": {"the_layer_alone": 5.36, "with_it": 5.31}, "wavenumbers_cm-1": "84 189 255 480 584 604 641 732 927 1643 2077 2079", "to_the_nearest_spectators_Å": ["H2–F(l) 2.68", "H2–F(l) 2.68", "H4–F(l) 3.21"], "structure_Å": "Si1 0.00 0.00 1.17; H2 -1.06 -1.50 1.32; H3 1.13 -0.47 2.04; H4 -0.83 0.91 2.04; Mo(s) -0.74 1.08 -1.54; Mo(s) 1.28 -0.35 -1.54; Mo(s) -1.11 -1.58 -0.46; Si(s) 1.33 1.86 0.02; F(l) -0.84 -3.66 2.88; F(l) -3.16 -2.02 2.88; F(l) -3.93 0.77 2.84"}, "run_times": ["a search for a fragment's layers with the learned potential PET-MAD (120 atoms): 2,661 s on 16 vCPUs (AMD EPYC).", "anneals by molecular dynamics, and relaxations with a learned potential, and not DFT (92 atoms): 115 s on one shared H100.", "relaxations with a learned potential, and not DFT, 2 runs (92 to 96 atoms): 1 to 2 s each on one shared H100.", "rev-vdW-DF2 relaxation of a slab in our DFT code, 10 runs (92 to 96 atoms): 78 to 321 s each on 16 vCPUs (AMD EPYC, Intel Xeon).", "rev-vdW-DF2 single point on a slab in our DFT code, with a search for lower electronic states, 4 runs (92 to 96 atoms): 21 to 623 s each on 16 vCPUs (AMD EPYC, Intel Xeon).", "a search for a fragment's poses with the learned potential PET-MAD (76 atoms): 140 s on 16 vCPUs (AMD EPYC).", "a search for a fragment's poses among spectators with the learned potential PET-MAD (96 atoms): 315 s on 16 vCPUs (AMD EPYC).", "r²SCAN+rVV10 single point on a slab in our DFT code, with a search for lower electronic states, 2 runs (92 to 96 atoms): 239 to 301 s each on 16 vCPUs (AMD EPYC).", "optB88-vdW single point on a slab in our DFT code, with a search for lower electronic states, 2 runs (92 to 96 atoms): 61 to 75 s each on 16 vCPUs (AMD EPYC).", "RPBE single point on a slab in our DFT code, with a search for lower electronic states, 2 runs (92 to 96 atoms): 72 to 130 s each on 16 vCPUs (AMD EPYC, Intel Xeon).", "rev-vdW-DF2 force constants of an adsorbate by finite differences in our DFT code (96 atoms): 420 s on 16 vCPUs (AMD EPYC)."]}